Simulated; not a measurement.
{"material": "amorphous Tb₀.₇La₀.₃O₁.₅ on GaN", "family": "amorphous insulators on GaN and silicon carbide", "design": {"channel": "GaN", "host": "Tb", "guest": "La", "share": 0.3, "nitrogen": 0}, "what": "one cell of amorphous Tb₀.₇La₀.₃O₁.₅", "formula": "La12Tb28O60", "method": "Quenched from the melt with the learned potential PET-MAD, which also gave the vibrations, and relaxed with its cell in r²SCAN (our DFT code). The gap with vibrations is from one snapshot, so its difference from the gap at rest is noisy. A gap is at Γ. It passes over one filled level for every 20 anions, and up to as many empty ones that are spread over fewer than ten atoms. The optical permittivity is from r²SCAN in VASP.", "check_against_measurements": {"summary": "Barriers for holes were compared with 18 photoemission values from three groups, mostly of simple oxides on GaN. A change of insulator within one group's values was 0.63 eV off, against 1.03 eV for predicting no change, but among the metal oxides alone it was hardly better than predicting no change. Barriers for electrons failed the same check (1.6 eV off, no better than no change), and oxynitrides, the interface's own dipole and the other properties are unchecked.", "properties": {"barrier for holes": {"bar": "missed, with an error in a change of 0.63 eV, where 0.5 was allowed and predicting no change gives 1.03", "least_change_taken_as_resolved": "0.65 eV"}}, "failed": {"barrier for electrons": "an error in a change of 1.63 eV, against a bar of 0.50 and 1.60 for predicting no change"}}, "known_limit": "Against 12 measured cases on GaN and SiC, ten of this method's conduction edges were within about 0.8 eV, as often high as low. MgO's was about 3 eV too low, and that of an oxide of Al and Ti 1.5 eV too high. So a change in the barrier for electrons between insulators was no better than predicting none. Where our DFT code holds a lanthanide's 4f shell in the core, it uses pslibrary's PAW files with an added f projector. That projector was set by agreement with VASP, so a repeat in VASP isn't wholly independent.", "caveats": ["The learned potential treated Tb as Y. DFT has Tb with its 4f shell in the core, so the edges leave out any 4f levels.", "By our own rule, a cell is partly crystallised if its cations' strongest Bragg peak is over half a perfect crystal's. Glassy ones have 0.15 to 0.4 of it, and some lie between.", "The hybrid's gaps of these glasses can miss those of real films by about 2 eV either way. Silica's is 9.9 eV against a measured 8.9 (Afanas'ev and Stesmans, 2000), and MgO's barriers on GaN are 2.3 eV for holes and 0.1 for electrons, against a measured 1.2 and 2.8 (Supardan and colleagues, 2019)."], "quench_ps": 13.8, "partly_crystallised": false, "density_g_cm3": 7.008, "optical_permittivity_zz": 3.881, "gap_ev": {"r2scan": 3.639, "hse06": 4.583, "dielectric_dependent_pbe0": 5.38, "dielectric_dependent_pbe0_with_vibrations": 5.187}, "cations": {"La": {"anions_around": 6.583, "median_bond_angstrom": 2.476}, "Tb": {"anions_around": 5.821, "median_bond_angstrom": 2.285}}, "largest_force_left_ev_angstrom": 0.058, "structure_from_learned_potential": {"lattice_angstrom": [[11.826, 0.0, 0.0], [0.0, 11.826, 0.0], [0.0, 0.0, 11.826]], "sites_fractional": [["O", 0.229, 0.7747, 0.0491], ["Tb", 0.8413, 0.5366, 0.1997], ["O", 0.2574, 0.2502, 0.2854], ["O", 0.7753, 0.3998, 0.6665], ["Tb", 0.0972, 0.2127, 0.5079], ["Tb", 0.2499, 0.8355, 0.2226], ["O", 0.0682, 0.9323, 0.1524], ["Tb", 0.168, 0.9368, 0.4798], ["O", 0.9893, 0.4622, 0.1356], ["O", 0.2909, 0.8285, 0.5763], ["La", 0.721, 0.7198, 0.4261], ["O", 0.4441, 0.863, 0.1895], ["Tb", 0.4405, 0.7101, 0.5636], ["O", 0.4753, 0.4044, 0.2292], ["O", 0.48, 0.816, 0.7167], ["La", 0.3424, 0.4401, 0.3897], ["La", 0.6529, 0.1829, 0.5711], ["Tb", 0.7742, 0.4796, 0.8405], ["O", 0.7666, 0.5681, 0.0243], ["Tb", 0.5943, 0.9571, 0.3144], ["O", 0.6765, 0.0177, 0.4748], ["O", 0.6312, 0.6632, 0.5888], ["Tb", 0.0804, 0.9917, 0.7746], ["La", 0.0967, 0.1281, 0.2029], ["O", 0.7954, 0.8764, 0.7085], ["O", 0.3762, 0.6621, 0.8995], ["O", 0.4407, 0.2032, 0.9834], ["O", 0.2144, 0.4351, 0.1487], ["O", 0.6868, 0.6237, 0.2605], ["Tb", 0.902, 0.229, 0.7329], ["Tb", 0.6136, 0.4744, 0.602], ["O", 0.0393, 0.879, 0.6232], ["La", 0.4895, 0.6757, 0.267], ["O", 0.7479, 0.8769, 0.2564], ["O", 0.2411, 0.3302, 0.532], ["O", 0.5313, 0.13, 0.285], ["O", 0.635, 0.8522, 0.9199], ["O", 0.2922, 0.0863, 0.5451], ["O", 0.5339, 0.8057, 0.4157], ["Tb", 0.9457, 0.8733, 0.2852], ["Tb", 0.1668, 0.4555, 0.6491], ["La", 0.0769, 0.3778, 0.9892], ["La", 0.2271, 0.7078, 0.7842], ["O", 0.0159, 0.029, 0.397], ["O", 0.2037, 0.2144, 0.0289], ["O", 0.7251, 0.1383, 0.7464], ["Tb", 0.8728, 0.3741, 0.4923], ["O", 0.9216, 0.5283, 0.3791], ["Tb", 0.3808, 0.9656, 0.6771], ["Tb", 0.365, 0.1333, 0.3704], ["O", 0.729, 0.365, 0.1807], ["O", 0.903, 0.3429, 0.8893], ["O", 0.9249, 0.7236, 0.1675], ["O", 0.4019, 0.4487, 0.9992], ["O", 0.2725, 0.3288, 0.7735], ["O", 0.9739, 0.2228, 0.1061], ["O", 0.6881, 0.3668, 0.4565], ["Tb", 0.3778, 0.2555, 0.6289], ["La", 0.5904, 0.4836, 0.0667], ["O", 0.5413, 0.6808, 0.0744], ["O", 0.4656, 0.274, 0.4629], ["O", 0.7078, 0.1167, 0.9845], ["La", 0.7407, 0.7626, 0.0737], ["O", 0.0724, 0.6247, 0.67], ["O", 0.4763, 0.5558, 0.4574], ["Tb", 0.2776, 0.5877, 0.054], ["O", 0.9412, 0.0815, 0.8494], ["La", 0.4508, 0.8238, 0.9855], ["Tb", 0.8083, 0.259, 0.0406], ["O", 0.1171, 0.8031, 0.3586], ["Tb", 0.6038, 0.3024, 0.3067], ["O", 0.6653, 0.3544, 0.9379], ["O", 0.5163, 0.353, 0.7031], ["O", 0.2632, 0.9973, 0.8147], ["Tb", 0.782, 0.987, 0.8705], ["O", 0.0171, 0.348, 0.6193], ["O", 0.8433, 0.1943, 0.5464], ["Tb", 0.0833, 0.4332, 0.2885], ["O", 0.8759, 0.8396, 0.9471], ["Tb", 0.301, 0.172, 0.88], ["O", 0.1644, 0.5202, 0.4403], ["O", 0.8118, 0.6421, 0.7746], ["O", 0.037, 0.1107, 0.6435], ["O", 0.3294, 0.5678, 0.6705], ["O", 0.3047, 0.6499, 0.24], ["Tb", 0.653, 0.7398, 0.7596], ["Tb", 0.3469, 0.3077, 0.1166], ["Tb", 0.939, 0.7589, 0.7482], ["La", 0.8752, 0.989, 0.5484], ["O", 0.2562, 0.9961, 0.3199], ["La", 0.0459, 0.6683, 0.4788], ["O", 0.1567, 0.5551, 0.914], ["O", 0.0079, 0.2925, 0.3715], ["O", 0.4568, 0.1245, 0.7408], ["O", 0.5945, 0.5545, 0.7959], ["Tb", 0.4223, 0.4877, 0.8173], ["Tb", 0.0388, 0.797, 0.0305], ["O", 0.081, 0.8189, 0.8507], ["Tb", 0.5882, 0.204, 0.8694], ["O", 0.8896, 0.8023, 0.4508]]}, "structure_after_r2scan": {"lattice_angstrom": [[12.115, -0.21, 0.307], [-0.21, 11.752, -0.022], [0.307, -0.022, 11.789]], "sites_fractional": [["O", 0.197, 0.7542, 0.0332], ["Tb", 0.837, 0.5424, 0.1951], ["O", 0.2532, 0.2472, 0.2955], ["O", 0.7802, 0.3749, 0.6918], ["Tb", 0.1136, 0.2353, 0.5104], ["Tb", 0.2329, 0.8305, 0.2041], ["O", 0.0677, 0.9265, 0.151], ["Tb", 0.167, 0.93, 0.4776], ["O", 0.9663, 0.452, 0.1079], ["O", 0.2905, 0.8331, 0.5842], ["La", 0.7083, 0.7172, 0.4196], ["O", 0.4115, 0.8684, 0.1577], ["Tb", 0.4346, 0.7089, 0.5643], ["O", 0.4703, 0.3991, 0.2256], ["O", 0.4833, 0.8224, 0.7227], ["La", 0.3267, 0.4484, 0.3824], ["La", 0.6544, 0.1921, 0.6019], ["Tb", 0.7963, 0.4823, 0.856], ["O", 0.7652, 0.5793, 0.0195], ["Tb", 0.6237, 0.9788, 0.3417], ["O", 0.6829, 0.0263, 0.4999], ["O", 0.6126, 0.6624, 0.5883], ["Tb", 0.0921, 0.9984, 0.7628], ["La", 0.1019, 0.1164, 0.2162], ["O", 0.7966, 0.8761, 0.7086], ["O", 0.3706, 0.666, 0.8976], ["O", 0.4481, 0.1949, 0.9975], ["O", 0.1993, 0.4198, 0.1289], ["O", 0.6747, 0.6306, 0.2503], ["Tb", 0.9066, 0.228, 0.7371], ["Tb", 0.6489, 0.4842, 0.6379], ["O", 0.0344, 0.8858, 0.6207], ["La", 0.4754, 0.7068, 0.2567], ["O", 0.7598, 0.8813, 0.2699], ["O", 0.2446, 0.3592, 0.5542], ["O", 0.5463, 0.1372, 0.301], ["O", 0.64, 0.8631, 0.9184], ["O", 0.3004, 0.0915, 0.5421], ["O", 0.5355, 0.8278, 0.4145], ["Tb", 0.9463, 0.8591, 0.2935], ["Tb", 0.1632, 0.4615, 0.6944], ["La", 0.0924, 0.3474, 0.9775], ["La", 0.2289, 0.7242, 0.7814], ["O", 0.0144, 0.0115, 0.3927], ["O", 0.2114, 0.1925, 0.0339], ["O", 0.7317, 0.1315, 0.7656], ["Tb", 0.8763, 0.3642, 0.4961], ["O", 0.914, 0.5105, 0.365], ["Tb", 0.395, 0.971, 0.6675], ["Tb", 0.3689, 0.1307, 0.3651], ["O", 0.7261, 0.3751, 0.1894], ["O", 0.9153, 0.3412, 0.8936], ["O", 0.9162, 0.7224, 0.1623], ["O", 0.403, 0.4489, 0.9988], ["O", 0.2657, 0.305, 0.7894], ["O", 0.9872, 0.2298, 0.1277], ["O", 0.6905, 0.3694, 0.4781], ["Tb", 0.3774, 0.2669, 0.628], ["La", 0.587, 0.4895, 0.0682], ["O", 0.5454, 0.689, 0.0664], ["O", 0.4487, 0.287, 0.453], ["O", 0.729, 0.1197, 0.0058], ["La", 0.7328, 0.7677, 0.0766], ["O", 0.0782, 0.6287, 0.6676], ["O", 0.4438, 0.5934, 0.4215], ["Tb", 0.2675, 0.5816, 0.0447], ["O", 0.9534, 0.0766, 0.8483], ["La", 0.455, 0.8277, 0.9699], ["Tb", 0.825, 0.2737, 0.0618], ["O", 0.1157, 0.7903, 0.3608], ["Tb", 0.5956, 0.3187, 0.3246], ["O", 0.6813, 0.3553, 0.9493], ["O", 0.5108, 0.3751, 0.6926], ["O", 0.2738, 0.9864, 0.8078], ["Tb", 0.79, 0.9865, 0.8755], ["O", 0.0175, 0.3574, 0.6215], ["O", 0.8419, 0.1901, 0.5591], ["Tb", 0.0564, 0.4085, 0.2605], ["O", 0.868, 0.8211, 0.9305], ["Tb", 0.319, 0.1564, 0.8845], ["O", 0.1457, 0.506, 0.3897], ["O", 0.8039, 0.6239, 0.7283], ["O", 0.0438, 0.1179, 0.6342], ["O", 0.3275, 0.577, 0.6733], ["O", 0.3012, 0.6514, 0.2166], ["Tb", 0.6542, 0.7463, 0.7567], ["Tb", 0.3453, 0.3061, 0.1169], ["Tb", 0.9354, 0.7584, 0.7372], ["La", 0.8791, 0.9928, 0.5496], ["O", 0.2493, 0.9947, 0.3142], ["La", 0.0404, 0.6405, 0.4698], ["O", 0.1729, 0.5205, 0.88], ["O", 0.0028, 0.2764, 0.3811], ["O", 0.4693, 0.134, 0.7384], ["O", 0.5993, 0.559, 0.8174], ["Tb", 0.4226, 0.4991, 0.8179], ["Tb", 0.0252, 0.8019, 0.0219], ["O", 0.075, 0.8244, 0.8388], ["Tb", 0.6079, 0.1958, 0.9028], ["O", 0.884, 0.7754, 0.4549]]}, "run_times": ["r²SCAN and HSE06 on the channel's crystal in our DFT code (4 atoms): 11 s on 16 vCPUs (Intel Xeon).", "melt, quench and vibrations of the glass with PET-MAD, 6 runs (100 atoms): 1,572 to 2,591 s each on 4 vCPUs (AMD EPYC).", "r²SCAN relaxation of the glass in our DFT code, 6 runs (100 atoms): 212 to 774 s each on 16 vCPUs (AMD EPYC, Intel Xeon).", "levels of the glass in our DFT code, once with HSE06 and twice with dielectric-dependent PBE0, 6 runs (100 atoms): 297 to 565 s each on 16 vCPUs (AMD EPYC, Intel Xeon).", "melt and quench of the insulator on the channel with PET-MAD, 10 runs (277 atoms): 703 to 4,373 s each on 16 vCPUs (AMD EPYC, Intel Xeon).", "r²SCAN relaxation of the stack in our DFT code, 10 runs (367 atoms): 585 to 1,460 s each on 16 vCPUs (AMD EPYC, Intel Xeon)."]}